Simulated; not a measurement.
{"step": "CH3CCH3* → CH3CCH2* + H*", "face": "NiSi(010)", "about": "Part of a network of reactions for the thermal atomic layer deposition of NiSi on itself. The slab was cut from the crystal at rev-vdW-DF2's lattice (a = 5.156, b = 3.364, c = 5.600 Å), and is 6.7 Å thick, with its lowest 40% of atoms held and Ni and Si outermost. In rev-vdW-DF2 its surface energy is 16% above that of the lowest face that was tried, (111), at chemical potentials midway between those of the film's equilibria with its two neighbouring solids. In rev-vdW-DF2's tests of this slab with Cl, CO and an adatom, a finer k-mesh than the energies' moved an energy of adsorption by up to 0.01 eV (0.9%), a wider cell (where the site was the same) by 0.05 eV (3.9%), and more held layers by 0.03 eV (2.3%), where the percentages are of those energies' mean size. Large adsorbates in the wide cell also shift the top atoms sideways, by up to 0.5 Å, which those tests don't cover. ", "method": "Plane-wave PAW DFT in our DFT code. rev-vdW-DF2 made the structures and vibrations, from starts that learned potentials proposed, and r²SCAN+rVV10, optB88-vdW and RPBE are single points on those structures. optB88-vdW is close kin to rev-vdW-DF2, so their agreement shows little, and RPBE has no dispersion, so it binds large fragments too weakly. A star marks what is adsorbed. Each fragment is alone in its cell on a clean face, where a film that grows is crowded and rough. Energies are electronic, with no zero-point energy unless they say so. The slab is Ni40Si40, with its lowest 32 atoms held, in a cell of 1.16 nm² by 22.5 Å, with a dipole correction. Its k-mesh is 2×2 shifted for structures and 3×3 shifted for energies, which are extrapolated from a Gaussian smearing of 0.2 eV. Each energy had a search for lower electronic states. rev-vdW-DF2's also tested for a magnet, and the other methods have spin only where it found one. Wavenumbers are with the slab held still, so by the reduced mass the stretch of a bond to one of its atoms is too low, by up to about half where that atom is much the lighter. Reactants and products are each at their lowest found, and apart, from runs that aren't among those timed here. Atoms count as bonded within 1.22 times the sum of their covalent radii plus 0.1 Å, and hollows of different stacking aren't told apart.", "search": "The learned potential PET-MAD began 18 scans and 40 guesses with the bonds half made, and refined the lowest, which it also tried at 24 other places. Another learned potential climbed from 32 copies of the lowest tops. DFT tried 2 of the lowest paths, and a lower one may exist. Moves between sites and conformers are taken to be faster than the step. One calculator jumped between all these structures, which is the likely cause of any warning on its trajectory's energy.", "known_errors": ["Against 15 barriers of small molecules on Ru, Rh, Ir and NiAl, derived from measurements (three are those of functionals that match molecular beams, one of them RPBE), the mean absolute error was 0.41 eV (46% of the mean size) in rev-vdW-DF2, 0.50 (55%) in r²SCAN+rVV10, 0.35 (39%) in optB88-vdW and 0.16 (18%) in RPBE. On average rev-vdW-DF2 put the 7 from the gas 0.56 eV (77%) too low, the 5 splittings on the surface 0.29 eV (31%) too low and the 3 recombinations 0.28 eV (22%) too high. In rev-vdW-DF2, 29 differences between them of over 0.2 eV (0.87 on average) were 58% off, and 86% had the right sign. So rev-vdW-DF2 missed our pass mark (0.2 eV and 25%, with differences under 50% off and 85% right in sign). RPBE met it. Trends between faces are barely tested. No measured case had a halogen, a precursor or a large ligand, or was on Mo or a silicide.", "A random 162 steps were searched again on PET-MAD alone, about three times as hard and from another seed. In rev-vdW-DF2 its top was over 0.1 eV lower (about 14% of a typical barrier) in 24, and that much higher in 11. Only 10 of the lower ones were converged saddles that lead to the products, and those were at most 0.5 eV lower.", "As a test of the program alone, VASP made r²SCAN+rVV10 single points on the same structures for 1099 steps of smaller fragments without spin. Its barriers differed from our DFT code's by a mean 0.004 eV (0.6% of their mean size), and by at most 0.03."], "outcome": "The top is a saddle that was converged on DFT's forces, with a negative curvature along its mode. DFT relaxations from its two sides gave the structures before and after it. Those could stop at 0.05 eV/Å, so either may be a shelf and no true minimum.", "top_above_the_reactants_eV": {"rev-vdW-DF2": 0.92, "r²SCAN+rVV10": 0.95, "optB88-vdW": 1.01, "RPBE": 1.0, "range": "0.09 eV, 9% of their mean size (0.09 eV without RPBE)"}, "reaction_energy_eV": {"rev-vdW-DF2": 0.05, "r²SCAN+rVV10": -0.11, "optB88-vdW": 0.07, "RPBE": 0.08, "range": "0.19 eV, of values near zero (0.18 eV without RPBE)", "signs": "differ"}, "rates": {"about": "By transition-state theory, at kT/h over the highest in free energy of the top and the two sides, with no tunnelling, diffusion or count of equivalent paths. Where two fragments meet, a constant is per site, and is to be multiplied by both coverages. The adsorbate's atoms vibrate harmonically on a rigid slab, with imaginary modes and those under 50 cm⁻¹ raised to that, which understates the entropy of what is loosely bound.", "°C": [200, 300, 400], "forward": {"rev-vdW-DF2_zero_point_change_to_the_top_eV": -0.15, "rev-vdW-DF2_prefactor_over_the_top_at_300_°C_per_s": "3.1e+12", "log10_rate_constant_per_s": {"rev-vdW-DF2": [4.2, 5.7, 6.7], "r²SCAN+rVV10": [3.9, 5.4, 6.5], "optB88-vdW": [3.2, 4.9, 6.0], "RPBE": [3.4, 5.0, 6.1], "range": [1.0, 0.8, 0.7], "range_without_RPBE": [1.0, 0.8, 0.7]}}, "backward": {"rev-vdW-DF2_zero_point_change_to_the_top_eV": -0.05, "rev-vdW-DF2_prefactor_over_the_top_at_300_°C_per_s": "4.7e+12", "log10_rate_constant_per_s": {"rev-vdW-DF2": [3.9, 5.5, 6.6], "r²SCAN+rVV10": [1.9, 3.8, 5.1], "optB88-vdW": [3.1, 4.8, 6.0], "RPBE": [3.4, 5.0, 6.2], "range": [2.0, 1.7, 1.5], "range_without_RPBE": [2.0, 1.7, 1.5]}}}, "in_rev-vdW-DF2": {"apart": {"CH3CCH3*": "C to 2 Si", "CH3CCH2*": "C to 1 Si; C to 1 Ni and 1 Si", "H*": "H to 1 Si"}, "along_the_path": {"before": {"eV_against_the_top_on_the_structures_mesh": -0.93, "parting_C1–H2_Å": 1.11, "bonded": "C to 2 Si"}, "top": {"eV_against_the_top_on_the_structures_mesh": 0.0, "parting_C1–H2_Å": 1.8, "bonded": "C to 1 Ni; H to 2 Ni; C to 2 Si"}, "after": {"eV_against_the_top_on_the_structures_mesh": -0.01, "parting_C1–H2_Å": 2.02, "bonded": "C to 1 Ni; H to 2 Ni; C to 2 Si"}}, "at_the_top": {"bonds_to_the_slab_Å": {"C1–Ni(s)": [2.09], "H2–Ni(s)": [1.56, 1.72], "C5–Si(s)": [1.93, 1.97]}, "own_bonds_Å": {"C1–H3": 1.1, "C1–H4": 1.1, "C1–C5": 1.53, "C5–C6": 1.52, "C6–H7": 1.1, "C6–H8": 1.11, "C6–H9": 1.1}, "bader_charge_e": -1.36, "bader_charges_e": {"C1": -0.18, "H2": -0.07, "H3": 0.02, "H4": 0.01, "C5": -1.15, "C6": 0.02, "H7": 0.0, "H8": -0.0, "H9": 0.0}, "work_function_eV": {"clean": 5.01, "with_it": 4.68}, "d_band_centre_of_the_bonded_atoms_when_clean_eV": -1.77, "largest_move_of_a_slab_atom_Å": 0.3, "wavenumbers_cm-1": "273i 156 185 223 251 325 410 474 496 590 778 865 976 1024 1072 1082 1122 1342 1391 1408 1420 1527 2877 2901 2943 2959 2967", "structure_Å": "C1 0.00 0.00 1.83; H2 0.98 1.20 0.90; H3 0.57 -0.63 2.53; H4 -0.17 0.98 2.31; C5 -1.31 -0.67 1.38; C6 -2.15 -1.21 2.53; H7 -2.51 -0.39 3.18; H8 -3.04 -1.74 2.15; H9 -1.57 -1.92 3.14; Ni(s) 1.27 -0.15 0.17; Ni(s) 1.84 2.29 -0.09; Si(s) -0.43 -1.76 0.05; Si(s) -2.31 0.43 0.10"}}, "run_times": ["a search for a fragment's poses with the learned potential PET-MAD (89 atoms): 578 s on 16 vCPUs (Intel Xeon).", "a search for a step's saddles with the learned potential PET-MAD (89 atoms): 1,052 s on 16 vCPUs (Intel Xeon).", "rev-vdW-DF2 search for a saddle and its ends in our DFT code, with the learned potential PET-MAD choosing the steps (89 atoms): 683 s on 16 vCPUs (AMD EPYC).", "rev-vdW-DF2 relaxation of a slab in our DFT code (80 atoms): 40 s on 16 vCPUs (Intel Xeon).", "rev-vdW-DF2 single point on a slab in our DFT code, with a search for lower electronic states, 3 runs (80 to 89 atoms): 25 to 288 s each on 16 vCPUs (AMD EPYC, Intel Xeon).", "r²SCAN+rVV10 single point on a slab in our DFT code, with a search for lower electronic states, 2 runs (80 to 89 atoms): 243 to 269 s each on 16 vCPUs (Intel Xeon).", "optB88-vdW single point on a slab in our DFT code, with a search for lower electronic states, 2 runs (80 to 89 atoms): 36 to 48 s each on 16 vCPUs (AMD EPYC, Intel Xeon).", "RPBE single point on a slab in our DFT code, with a search for lower electronic states, 2 runs (80 to 89 atoms): 28 to 57 s each on 16 vCPUs (AMD EPYC).", "searches for saddles and their ends with a learned potential, and not DFT (89 atoms): 26 s on one shared H100.", "rev-vdW-DF2 force constants of an adsorbate by finite differences in our DFT code, 2 runs (89 atoms): 457 to 966 s each on 16 vCPUs (AMD EPYC)."]}